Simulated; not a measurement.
{"formula": "Ca3Mg3In2", "space_group": "P-62m", "property": "relaxed structure and formation energy", "method": {"name": "r²SCAN", "program": "dft", "known_error": "On alloys and other crystals with few anions or none in our tests, it missed measured formation enthalpies by 0.05 eV per atom and volumes by 1.5% on average. Its competing phases and elements may have used any of our builds. Put on one zero, their energies agreed within 0.13 meV per atom in nine of ten, but about one magnetic run in fifty ended in another state."}, "notes": ["A learned potential took the relaxation's first steps, and DFT finished it. No distortion of lower symmetry was looked for, except any that an order of spins or orbitals brings, so the crystal may be unstable against one.", "The hull is built from a list of measured and predicted phases of these elements, in the same method. Most of those were relaxed by a learned potential and then loosely by DFT, which in a few left the potential's cell as it was.", "The states at the Fermi level are averaged over about 0.1 eV.", "The formation energy is relative to fcc Ca, hcp Mg and tetragonal In.", "Our list of phases has no other structure of this formula, so none was compared."], "caution": "Some of these results are doubtful; see the notes after them.", "values": {"formation_energy_eV_per_atom": -0.262, "energy_above_hull_meV_per_atom": 99, "cohesive_energy_eV_per_atom": 2.28, "band_gap_eV": 0.0, "states_at_fermi_level_per_eV_per_atom": 0.5, "unenhanced_sommerfeld_coefficient_mJ_per_K2_per_mol_of_atoms": 1.18, "density_g_per_cm3": 2.97, "volume_Å3_per_atom": 29.56, "magnetic_order": "ferromagnetic", "kind_of_order_is_decided_in_this_method": false, "net_moment_μB_per_formula_unit": 0.38, "dimensions_of_bonding": 3, "is_polar": false, "nearest_neighbours_Å": {"Mg–In": 3.08, "Ca–In": 3.25}, "neighbours": {"Ca": "4 In at 3.25 Å and 6 Mg (4 at 3.53 and 2 at 3.59 Å)", "Mg": "2 In at 3.08 Å, 2 Mg at 3.23 Å and 6 Ca (4 at 3.53 and 2 at 3.59 Å)", "In": "3 Mg at 3.08 Å and 6 Ca at 3.25 Å"}, "lowest_mixture_of_other_formulas": [{"formula": "Ca2Mg3In", "space_group": "P6_3/mmc", "share_of_atoms": 0.75, "formation_energy_eV_per_atom": -0.287, "structure_is_from": "our own calculations"}, {"formula": "CaIn", "space_group": "I4/mmm", "share_of_atoms": 0.25, "formation_energy_eV_per_atom": -0.586, "structure_is_from": "the Materials Project"}], "energy_above_that_mixture_meV_per_atom": 99}, "structure": {"cell": {"a": 7.879, "c": 4.399}, "sites": [["Ca", "3f", 0.4035, 0, 0], ["Mg", "3g", 0.7631, 0, 0.5], ["In", "2d", "1/3", "2/3", 0.5]], "relaxed_in": "r²SCAN", "before_relaxation": {"source": "a calculated one from the Alexandria database", "space_group": "P-62m", "cell": {"a": 7.725, "c": 4.631}, "sites": [["Ca", "3f", 0.402, 0, 0], ["Mg", "3g", 0.7657, 0, 0.5], ["In", "2d", "1/3", "2/3", 0.5]]}}, "notes_on_the_results": {"notes": ["The magnetic order is undecided, since the lowest states are too close to rank with confidence. DFT often gives a metal weak moments that the real one lacks, so this one's may not be real."]}, "run_times": {"relaxation_and_ground_state": ["The learned potential PET-MAD, first guess at the structure, which DFT may not use (8 atoms): 14 s on 4 vCPUs (AMD EPYC).", "r²SCAN single point, 9 runs: from 10 s (8 atoms, 200 k-points, light settings) to 72 s (8 atoms, 539 k-points, spin-polarised) on 4 vCPUs (AMD EPYC), summing to 4.7 min.", "r²SCAN single point, 3 runs (16 atoms, spin-polarised, light settings): from 26 s (100 k-points) to 56 s (144 k-points) on 16 vCPUs (AMD EPYC), summing to 2.1 min.", "r²SCAN relaxation, 3 runs (8 atoms): from 18 s (539 k-points, 9 steps) to 62 s (539 k-points, spin-polarised, 9 steps) on 16 vCPUs, summing to 1.7 min.", "r²SCAN single point with band energies (8 atoms, 539 k-points, bands at 116 k-points, spin-polarised): 28 s on 16 vCPUs (AMD EPYC).", "Together these used 89 vCPU-minutes."]}}